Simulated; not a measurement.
{"formula": "Zr3Ni8Pt", "space_group": "R3m", "property": "electric field gradients and quadrupole couplings", "method": {"name": "r²SCAN", "program": "our DFT code", "known_error": "These runs use's own PAW data, which differ from the ground state's."}, "notes": ["The gradients are for atoms at rest. Vzz is the tensor's principal value of largest size. A coupling is the size of eQVzz/h, for the isotope's tabulated quadrupole moment Q (Stone, IAEA, INDC(NDS)-0833, 2021). A site's number counts its element's sites in the structure's order.", "Spin–orbit coupling is left out, which can move the gradients at and beside Pt. In our tests it moved some heavy elements' by next to nothing, and Bi's in Bi₂Se₃ by over half.", "We haven't compared a gradient at Pt with measurement, so the known error doesn't cover it."], "values": {"sites": {"Zr1": {"Vzz_1e21_V_per_m2": 4.58, "asymmetry": 0.0, "isotope": "91Zr", "quadrupole_coupling_size_MHz": 19.5, "highest_NQR_line_MHz": 5.85}, "Zr2": {"Vzz_1e21_V_per_m2": 0.63, "asymmetry": 0.0, "isotope": "91Zr", "quadrupole_coupling_size_MHz": 2.66, "highest_NQR_line_MHz": 0.798}, "Zr3": {"Vzz_1e21_V_per_m2": -1.14, "asymmetry": 0.0, "isotope": "91Zr", "quadrupole_coupling_size_MHz": 4.85, "highest_NQR_line_MHz": 1.45}, "Ni1": {"Vzz_1e21_V_per_m2": 0.42, "asymmetry": 0.0, "isotope": "61Ni", "quadrupole_coupling_size_MHz": 1.66, "highest_NQR_line_MHz": 0.83}, "Ni2": {"Vzz_1e21_V_per_m2": -2.83, "asymmetry": 0.0, "isotope": "61Ni", "quadrupole_coupling_size_MHz": 11.1, "highest_NQR_line_MHz": 5.54}, "Ni3": {"Vzz_1e21_V_per_m2": -3.65, "asymmetry": 0.55, "isotope": "61Ni", "quadrupole_coupling_size_MHz": 14.3, "highest_NQR_line_MHz": 7.5}, "Ni4": {"Vzz_1e21_V_per_m2": -3.04, "asymmetry": 0.31, "isotope": "61Ni", "quadrupole_coupling_size_MHz": 11.9, "highest_NQR_line_MHz": 6.06}, "Pt": {"Vzz_1e21_V_per_m2": 1.33, "asymmetry": 0.0, "Vzz_axis": "along c (towards a neighbouring Zr)"}}}, "structure": {"cell": {"a": 4.812, "c": 23.765}, "sites": [["Zr", "3a", 0, 0, 0], ["Zr", "3a", 0, 0, 0.129], ["Zr", "3a", 0, 0, 0.5191], ["Ni", "3a", 0, 0, 0.3208], ["Ni", "3a", 0, 0, 0.8205], ["Ni", "9b", 0.1664, 0.8336, 0.4048], ["Ni", "9b", 0.169, 0.831, 0.903], ["Pt", "3a", 0, 0, 0.6373]], "relaxed_in": "r²SCAN", "starting_structure": "a calculated one from the Alexandria database"}, "ground_state": {"method": "r²SCAN", "program": "our DFT code", "energy_above_hull_meV_per_atom": 29, "magnetic_order": "none"}, "notes_on_the_results": {"notes": ["By Löwdin's projections in our DFT code, Pt's d orbitals hold 9.03 electrons, and dxy + dx²−y² − (dxz + dyz)/2 − dz² is +0.01, with z along the axis of Vzz. These counts move charge from anions to cations, so they compare only between sites with like neighbours, and to about 0.03 electron. A positive imbalance makes Vzz more positive, but uneven p orbitals, which aren't counted, often outweigh it.", "The gradient at Pt is what is left of large parts that cancel.", "The gradient at Ni1, Ni2, Ni3 and Ni4 is less sure than the known error says. In our repeats of gradients over 0.3 × 10²¹ V/m² that passed our other checks, our DFT code's and VASP's sizes differed by over a quarter at 17 of 48 sites of Ni, against 4% of the sites of most other elements.", "At Zr1, Zr2, Zr3, Ni1, Ni2, Ni3 and Ni4, a coarser mesh of k-points may change the gradient by up to a quarter, or by 0.04 × 10²¹ V/m² where it is small."]}, "run_times": {"this_property": ["Our DFT code, r²SCAN single point with electric field gradients (12 atoms, 1,323 k-points): 81 s on 4 vCPUs (Intel Xeon).", "Our DFT code, r²SCAN single point with electric field gradients on a coarser k-mesh as a check (12 atoms, 500 k-points): 68 s on 4 vCPUs (Intel Xeon).", "Our DFT code, r²SCAN single point (12 atoms, 500 k-points): 71 s on 4 vCPUs (Intel Xeon).", "Together these used 15 vCPU-minutes."]}}